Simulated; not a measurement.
{"formula": "CrIrAl2", "space_group": "Fm-3m", "property": "optical response and colour of a metal", "method": {"name": "r²SCAN", "program": "dft", "known_error": "In our tests on 21 metals, its reflectance near 633 nm missed the measured one by 4 percentage points in the median, but by 19 to 28 in copper, TiN and AuAl₂, and in an earlier test by 38 in VN."}, "notes": ["The spectrum is that of independent particles, without local fields or spin–orbit coupling. The free electrons' damping isn't calculated, but taken as 0.1 eV. The transitions between bands are smeared by 0.1 eV, and their lifetimes, which would smooth peaks and dips, are left out.", "A reflectance is a flat surface's at normal incidence, and the colour is that of its mirror reflection in daylight. They and ε are means over polarisations. The film is free-standing and has that mean ε, and the sunlight is AM1.5G. The sphere is far smaller than the wavelength, and a value for a range is a mean over photon energy. The dip is the lowest clear local minimum from 390 to 750 nm, and its place is only rough.", "These are the figures of the magnetic order that is given, and can change much with that order. The plasma energy and colour can be far off if the moments are false.", "The lowest plasmon is taken as the first energy at which ε₁ rises through zero with an ε₂ under 2, or under 5 if that zero is sharp. The strongest peak of energy loss can lie far higher. Over 8 eV ε₁ often grazes zero, so the plasmon can be many eV wide, and another zero could have counted. Its energy hasn't been tested against measurement.", "The remaining notes are on the crystal's structure and ground state.", "r²SCAN can give a metal moments that are too large, or that the real one lacks, and can choose the wrong order."], "structure": {"cell": {"a": 6.035}, "sites": [["Cr", "4a", 0, 0, 0], ["Ir", "4b", 0.5, 0.5, 0.5], ["Al", "8c", 0.25, 0.25, 0.25]], "relaxed_in": "r²SCAN", "starting_structure": "a calculated one from the Alexandria database"}, "values": {"unscreened_plasma_energy_of_free_electrons_eV": 3.85, "lowest_plasmon_eV": 20.91, "interband_onset_eV": null, "reflectance_percent": {"450 nm": 38, "550 nm": 38, "633 nm": 40, "650 nm": 41}, "permittivity_at_633_nm": {"ε1": 5.0, "ε2": 12}, "dip_in_reflectance": {"wavelength_nm": 520, "reflectance_percent": 38}, "interband_ε2": {"0.5 eV": 23, "0.75 eV": 19, "1 eV": 18, "1.25 eV": 17, "1.5 eV": 15, "2 eV": 12, "3 eV": 13, "5 eV": 8.0}, "colour_CIELAB": {"L*": 68, "a*": 2, "b*": 0, "C*": 2}, "sunlight_absorbed_by_an_opaque_piece_percent": 54, "daylight_through_a_10_nm_film_percent": 37, "absorption_of_a_small_sphere_in_water_um2_per_um3": {"400 to 700 nm": 14, "700 to 1350 nm": 7.6}, "mean_interband_ε2_from_800_to_2500_nm": 18}, "ground_state": {"method": "r²SCAN", "program": "dft", "energy_above_hull_meV_per_atom": 0, "magnetic_order": "ferromagnetic"}, "notes_on_the_results": {"notes": ["The mean ε₁ first rises through zero at 0.93 eV, but with an ε₂ of 19 that is too damped to count as a plasmon. The lowest zero that is sharp, or has little loss, is the plasmon at 20.91 eV.", "Up to 8 eV, the mean ε₂ of the transitions between bands has a local peak of 11 at 6.3 eV. It is already over 1 at 0.3 eV, the lowest energy that is looked at, so no onset is given. A clear window, in which it stays under 1 just above the plasmon, is looked for only where the plasmon lies under 5 eV.", "The absorption of a small sphere of it in water has no strong, clear peak between 0.5 and 5 eV, but rises to 42 μm² per μm³ by 5 eV. The sphere's plasmon needs ε₁ near −3.5 and a small ε₂."]}, "run_times": {"this_property": ["r²SCAN single point with independent-particle optics (4 atoms, 16×16×16 k-mesh, 49 bands, k·p interpolation between the k-points, spin-polarised): 51 s on 4 vCPUs (AMD EPYC)."]}}